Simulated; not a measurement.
{"material": "amorphous NbYO₄ on GaN", "family": "amorphous insulators on GaN and silicon carbide", "design": {"channel": "GaN", "host": "Y", "guest": "Nb", "share": 0.5, "nitrogen": 0}, "what": "one periodic stack of amorphous NbYO₄ and GaN(0001), with two interfaces", "formula": "Ga120Nb17Y17H18N120O77", "method": "Quenched from the melt with the learned potential PET-MAD, and partly relaxed in r²SCAN with the channel's inner planes held. The barriers use this stack's line-up, HSE06 edges for the channel, and dielectric-dependent PBE0 edges for the vibrating glass. The channel is two mirrored halves, whose backs are capped with hydrogen and face each other across a gap.", "check_against_measurements": {"summary": "Barriers for holes were compared with 18 photoemission values from three groups, mostly of simple oxides on GaN. A change of insulator within one group's values was 0.63 eV off, against 1.03 eV for predicting no change, but among the metal oxides alone it was hardly better than predicting no change. Barriers for electrons failed the same check (1.6 eV off, no better than no change), and oxynitrides, the interface's own dipole and the other properties are unchecked.", "properties": {"barrier for holes": {"bar": "missed, with an error in a change of 0.63 eV, where 0.5 was allowed and predicting no change gives 1.03", "least_change_taken_as_resolved": "0.65 eV"}}, "failed": {"barrier for electrons": "an error in a change of 1.63 eV, against a bar of 0.50 and 1.60 for predicting no change"}}, "known_limit": "Against 12 measured cases on GaN and SiC, ten of this method's conduction edges were within about 0.8 eV, as often high as low. MgO's was about 3 eV too low, and that of an oxide of Al and Ti 1.5 eV too high. So a change in the barrier for electrons between insulators was no better than predicting none.", "caveats": ["By our own rule, a cell is partly crystallised if its cations' strongest Bragg peak is over half a perfect crystal's. Glassy ones have 0.15 to 0.4 of it, and some lie between.", "The hybrid's gaps of these glasses can miss those of real films by about 2 eV either way. Silica's is 9.9 eV against a measured 8.9 (Afanas'ev and Stesmans, 2000), and MgO's barriers on GaN are 2.3 eV for holes and 0.1 for electrons, against a measured 1.2 and 2.8 (Supardan and colleagues, 2019)."], "quench_ps": 13.8, "partly_crystallised": false, "strongest_bragg_peak_of_the_cations": 0.367, "barriers_ev": {"electrons": 0.669, "holes": 1.629}, "r2scan_gap_at_one_k_point_ev": 2.231, "largest_force_left_ev_angstrom": 0.245, "structure_from_learned_potential": {"lattice_angstrom": [[9.567, 5.524, 0.0], [-9.567, 5.524, 0.0], [0.0, 0.0, 46.029]], "sites_fractional": [["Ga", 0.9951, 0.4968, 0.6083], ["Ga", 0.1649, 0.8351, 0.6109], ["Ga", 0.9953, 0.9974, 0.6101], ["Ga", 0.1624, 0.3328, 0.6071], ["Ga", 0.3283, 0.6677, 0.6064], ["Ga", 0.3311, 0.1715, 0.6115], ["Ga", 0.4962, 0.5006, 0.6116], ["Ga", 0.6623, 0.8332, 0.6112], ["Ga", 0.5008, 0.0048, 0.6117], ["Ga", 0.6707, 0.34, 0.6087], ["Ga", 0.8373, 0.6662, 0.6085], ["Ga", 0.8305, 0.1649, 0.6119], ["N", 0.1608, 0.6679, 0.5955], ["N", 0.3332, 0.0038, 0.5977], ["N", 0.1629, 0.1633, 0.596], ["N", 0.3317, 0.5003, 0.5949], ["N", 0.4985, 0.8376, 0.5958], ["N", 0.4984, 0.3362, 0.5965], ["N", 0.6658, 0.6667, 0.5978], ["N", 0.8295, 0.9979, 0.5966], ["N", 0.6672, 0.1693, 0.5964], ["N", 0.833, 0.5016, 0.5934], ["N", 0.0008, 0.8358, 0.5952], ["N", 0.9944, 0.3287, 0.5953], ["Ga", 0.1651, 0.6672, 0.553], ["Ga", 0.3337, 0.0007, 0.5543], ["Ga", 0.1663, 0.1652, 0.5534], ["Ga", 0.3338, 0.4998, 0.5528], ["Ga", 0.5008, 0.8351, 0.5534], ["Ga", 0.4996, 0.3338, 0.5538], ["Ga", 0.6664, 0.6666, 0.5541], ["Ga", 0.8329, 0.9999, 0.5539], ["Ga", 0.6671, 0.1668, 0.5538], ["Ga", 0.8331, 0.5001, 0.5522], ["Ga", 0.0005, 0.8339, 0.5532], ["Ga", 0.9983, 0.332, 0.5531], ["N", 0.0, 0.5, 0.5392], ["N", 0.1667, 0.8333, 0.5392], ["N", 0.0, 0.0, 0.5392], ["N", 0.1667, 0.3333, 0.5392], ["N", 0.3333, 0.6667, 0.5392], ["N", 0.3333, 0.1667, 0.5392], ["N", 0.5, 0.5, 0.5392], ["N", 0.6667, 0.8333, 0.5392], ["N", 0.5, 0.0, 0.5392], ["N", 0.6667, 0.3333, 0.5392], ["N", 0.8333, 0.6667, 0.5392], ["N", 0.8333, 0.1667, 0.5392], ["Ga", 0.0, 0.5, 0.4967], ["Ga", 0.1667, 0.8333, 0.4967], ["Ga", 0.0, 0.0, 0.4967], ["Ga", 0.1667, 0.3333, 0.4967], ["Ga", 0.3333, 0.6667, 0.4967], ["Ga", 0.3333, 0.1667, 0.4967], ["Ga", 0.5, 0.5, 0.4967], ["Ga", 0.6667, 0.8333, 0.4967], ["Ga", 0.5, 0.0, 0.4967], ["Ga", 0.6667, 0.3333, 0.4967], ["Ga", 0.8333, 0.6667, 0.4967], ["Ga", 0.8333, 0.1667, 0.4967], ["N", 0.1667, 0.6667, 0.4828], ["N", 0.3333, 1.0, 0.4828], ["N", 0.1667, 0.1667, 0.4828], ["N", 0.3333, 0.5, 0.4828], ["N", 0.5, 0.8333, 0.4828], ["N", 0.5, 0.3333, 0.4828], ["N", 0.6667, 0.6667, 0.4828], ["N", 0.8333, 1.0, 0.4828], ["N", 0.6667, 0.1667, 0.4828], ["N", 0.8333, 0.5, 0.4828], ["N", 0.0, 0.8333, 0.4828], ["N", 1.0, 0.3333, 0.4828], ["Ga", 0.1667, 0.6667, 0.4403], ["Ga", 0.3333, 1.0, 0.4403], ["Ga", 0.1667, 0.1667, 0.4403], ["Ga", 0.3333, 0.5, 0.4403], ["Ga", 0.5, 0.8333, 0.4403], ["Ga", 0.5, 0.3333, 0.4403], ["Ga", 0.6667, 0.6667, 0.4403], ["Ga", 0.8333, 1.0, 0.4403], ["Ga", 0.6667, 0.1667, 0.4403], ["Ga", 0.8333, 0.5, 0.4403], ["Ga", 0.0, 0.8333, 0.4403], ["Ga", 1.0, 0.3333, 0.4403], ["N", 0.0, 0.5, 0.4264], ["N", 0.1667, 0.8333, 0.4264], ["N", 0.0, 0.0, 0.4264], ["N", 0.1667, 0.3333, 0.4264], ["N", 0.3333, 0.6667, 0.4264], ["N", 0.3333, 0.1667, 0.4264], ["N", 0.5, 0.5, 0.4264], ["N", 0.6667, 0.8333, 0.4264], ["N", 0.5, 0.0, 0.4264], ["N", 0.6667, 0.3333, 0.4264], ["N", 0.8333, 0.6667, 0.4264], ["N", 0.8333, 0.1667, 0.4264], ["Ga", 0.0, 0.5, 0.3839], ["Ga", 0.1667, 0.8333, 0.3839], ["Ga", 0.0, 0.0, 0.3839], ["Ga", 0.1667, 0.3333, 0.3839], ["Ga", 0.3333, 0.6667, 0.3839], ["Ga", 0.3333, 0.1667, 0.3839], ["Ga", 0.5, 0.5, 0.3839], ["Ga", 0.6667, 0.8333, 0.3839], ["Ga", 0.5, 0.0, 0.3839], ["Ga", 0.6667, 0.3333, 0.3839], ["Ga", 0.8333, 0.6667, 0.3839], ["Ga", 0.8333, 0.1667, 0.3839], ["N", 0.1667, 0.6667, 0.37], ["N", 0.3333, 1.0, 0.37], ["N", 0.1667, 0.1667, 0.37], ["N", 0.3333, 0.5, 0.37], ["N", 0.5, 0.8333, 0.37], ["N", 0.5, 0.3333, 0.37], ["N", 0.6667, 0.6667, 0.37], ["N", 0.8333, 1.0, 0.37], ["N", 0.6667, 0.1667, 0.37], ["N", 0.8333, 0.5, 0.37], ["N", 0.0, 0.8333, 0.37], ["N", 1.0, 0.3333, 0.37], ["H", 0.3333, 1.0, 0.3478], ["H", 0.1667, 0.1667, 0.3478], ["H", 0.3333, 0.5, 0.3478], ["H", 0.5, 0.8333, 0.3478], ["H", 0.6667, 0.6667, 0.3478], ["H", 0.6667, 0.1667, 0.3478], ["H", 0.8333, 0.5, 0.3478], ["H", 0.0, 0.8333, 0.3478], ["H", 1.0, 0.3333, 0.3478], ["Ga", 0.999, 0.4996, 0.999], ["Ga", 0.1663, 0.8352, 0.9982], ["Ga", 0.0014, 0.0009, 0.9991], ["Ga", 0.1702, 0.3348, 0.9982], ["Ga", 0.3349, 0.6665, 0.9976], ["Ga", 0.3336, 0.1688, 0.0068], ["Ga", 0.5051, 0.5054, 0.001], ["Ga", 0.6703, 0.8374, 0.0001], ["Ga", 0.5047, 0.0058, 0.9997], ["Ga", 0.666, 0.3358, 0.0], ["Ga", 0.8384, 0.668, 0.0008], ["Ga", 0.833, 0.1722, 0.0002], ["N", 0.1692, 0.6699, 0.0122], ["N", 0.332, 0.0, 0.0136], ["N", 0.165, 0.166, 0.0143], ["N", 0.3363, 0.5028, 0.0135], ["N", 0.5013, 0.8335, 0.0132], ["N", 0.4985, 0.3367, 0.0148], ["N", 0.6721, 0.6713, 0.0143], ["N", 0.8365, 0.004, 0.0132], ["N", 0.6674, 0.1706, 0.015], ["N", 0.8351, 0.5024, 0.0146], ["N", 0.0031, 0.8367, 0.0138], ["N", 0.0048, 0.336, 0.0135], ["Ga", 0.1672, 0.6668, 0.0553], ["Ga", 0.3331, 0.998, 0.0567], ["Ga", 0.1647, 0.1668, 0.0569], ["Ga", 0.3334, 0.5006, 0.0558], ["Ga", 0.4998, 0.8325, 0.0557], ["Ga", 0.5016, 0.3352, 0.0574], ["Ga", 0.6679, 0.6678, 0.0565], ["Ga", 0.8337, 0.0006, 0.0559], ["Ga", 0.667, 0.1671, 0.0565], ["Ga", 0.8341, 0.5004, 0.0564], ["Ga", 0.0008, 0.8339, 0.0561], ["Ga", 0.0008, 0.334, 0.0558], ["N", 0.0, 0.5, 0.0703], ["N", 0.1667, 0.8333, 0.0703], ["N", 0.0, 0.0, 0.0703], ["N", 0.1667, 0.3333, 0.0703], ["N", 0.3333, 0.6667, 0.0703], ["N", 0.3333, 0.1667, 0.0703], ["N", 0.5, 0.5, 0.0703], ["N", 0.6667, 0.8333, 0.0703], ["N", 0.5, 0.0, 0.0703], ["N", 0.6667, 0.3333, 0.0703], ["N", 0.8333, 0.6667, 0.0703], ["N", 0.8333, 0.1667, 0.0703], ["Ga", 0.0, 0.5, 0.1128], ["Ga", 0.1667, 0.8333, 0.1128], ["Ga", 0.0, 0.0, 0.1128], ["Ga", 0.1667, 0.3333, 0.1128], ["Ga", 0.3333, 0.6667, 0.1128], ["Ga", 0.3333, 0.1667, 0.1128], ["Ga", 0.5, 0.5, 0.1128], ["Ga", 0.6667, 0.8333, 0.1128], ["Ga", 0.5, 0.0, 0.1128], ["Ga", 0.6667, 0.3333, 0.1128], ["Ga", 0.8333, 0.6667, 0.1128], ["Ga", 0.8333, 0.1667, 0.1128], ["N", 0.1667, 0.6667, 0.1268], ["N", 0.3333, 1.0, 0.1268], ["N", 0.1667, 0.1667, 0.1268], ["N", 0.3333, 0.5, 0.1268], ["N", 0.5, 0.8333, 0.1268], ["N", 0.5, 0.3333, 0.1268], ["N", 0.6667, 0.6667, 0.1268], ["N", 0.8333, 1.0, 0.1268], ["N", 0.6667, 0.1667, 0.1268], ["N", 0.8333, 0.5, 0.1268], ["N", 0.0, 0.8333, 0.1268], ["N", 1.0, 0.3333, 0.1268], ["Ga", 0.1667, 0.6667, 0.1693], ["Ga", 0.3333, 1.0, 0.1693], ["Ga", 0.1667, 0.1667, 0.1693], ["Ga", 0.3333, 0.5, 0.1693], ["Ga", 0.5, 0.8333, 0.1693], ["Ga", 0.5, 0.3333, 0.1693], ["Ga", 0.6667, 0.6667, 0.1693], ["Ga", 0.8333, 1.0, 0.1693], ["Ga", 0.6667, 0.1667, 0.1693], ["Ga", 0.8333, 0.5, 0.1693], ["Ga", 0.0, 0.8333, 0.1693], ["Ga", 1.0, 0.3333, 0.1693], ["N", 0.0, 0.5, 0.1832], ["N", 0.1667, 0.8333, 0.1832], ["N", 0.0, 0.0, 0.1832], ["N", 0.1667, 0.3333, 0.1832], ["N", 0.3333, 0.6667, 0.1832], ["N", 0.3333, 0.1667, 0.1832], ["N", 0.5, 0.5, 0.1832], ["N", 0.6667, 0.8333, 0.1832], ["N", 0.5, 0.0, 0.1832], ["N", 0.6667, 0.3333, 0.1832], ["N", 0.8333, 0.6667, 0.1832], ["N", 0.8333, 0.1667, 0.1832], ["Ga", 0.0, 0.5, 0.2257], ["Ga", 0.1667, 0.8333, 0.2257], ["Ga", 0.0, 0.0, 0.2257], ["Ga", 0.1667, 0.3333, 0.2257], ["Ga", 0.3333, 0.6667, 0.2257], ["Ga", 0.3333, 0.1667, 0.2257], ["Ga", 0.5, 0.5, 0.2257], ["Ga", 0.6667, 0.8333, 0.2257], ["Ga", 0.5, 0.0, 0.2257], ["Ga", 0.6667, 0.3333, 0.2257], ["Ga", 0.8333, 0.6667, 0.2257], ["Ga", 0.8333, 0.1667, 0.2257], ["N", 0.1667, 0.6667, 0.2396], ["N", 0.3333, 1.0, 0.2396], ["N", 0.1667, 0.1667, 0.2396], ["N", 0.3333, 0.5, 0.2396], ["N", 0.5, 0.8333, 0.2396], ["N", 0.5, 0.3333, 0.2396], ["N", 0.6667, 0.6667, 0.2396], ["N", 0.8333, 1.0, 0.2396], ["N", 0.6667, 0.1667, 0.2396], ["N", 0.8333, 0.5, 0.2396], ["N", 0.0, 0.8333, 0.2396], ["N", 1.0, 0.3333, 0.2396], ["H", 0.3333, 1.0, 0.2618], ["H", 0.1667, 0.1667, 0.2618], ["H", 0.3333, 0.5, 0.2618], ["H", 0.5, 0.8333, 0.2618], ["H", 0.6667, 0.6667, 0.2618], ["H", 0.6667, 0.1667, 0.2618], ["H", 0.8333, 0.5, 0.2618], ["H", 0.0, 0.8333, 0.2618], ["H", 1.0, 0.3333, 0.2618], ["O", 0.8647, 0.2848, 0.8516], ["Y", 0.4934, 0.8571, 0.9339], ["O", 0.9622, 0.4824, 0.8963], ["O", 0.1303, 0.9044, 0.7846], ["Y", 0.9359, 0.5382, 0.8506], ["Y", 0.6877, 0.5752, 0.7221], ["O", 0.122, 0.9676, 0.7062], ["O", 0.71, 0.546, 0.9093], ["Y", 0.5347, 0.2235, 0.6768], ["O", 0.8034, 0.6238, 0.763], ["O", 0.1503, 0.2431, 0.8176], ["O", 0.903, 0.6813, 0.8196], ["Y", 0.657, 0.9392, 0.7991], ["O", 0.8809, 0.6992, 0.6982], ["Nb", 0.2919, 0.3642, 0.7881], ["O", 0.4403, 0.7285, 0.8602], ["O", 0.2387, 0.1952, 0.7625], ["Nb", 0.5954, 0.48, 0.8768], ["Nb", 0.6967, 0.6833, 0.9384], ["O", 0.8776, 0.3948, 0.7515], ["O", 0.1586, 0.8522, 0.6516], ["O", 0.8011, 0.1157, 0.6515], ["O", 0.084, 0.217, 0.8872], ["Nb", 0.8703, 0.5152, 0.6739], ["O", 0.7151, 0.9429, 0.7115], ["O", 0.1589, 0.2204, 0.703], ["Y", 0.6668, 0.8147, 0.8728], ["O", 0.32, 0.8175, 0.9072], ["O", 0.2943, 0.503, 0.6939], ["O", 0.0433, 0.7545, 0.9017], ["O", 0.3542, 0.5294, 0.814], ["Y", 0.3174, 0.8772, 0.7662], ["O", 0.5538, 0.667, 0.9095], ["Nb", 0.0492, 0.8895, 0.9289], ["O", 0.2055, 0.3247, 0.9604], ["O", 0.9778, 0.4894, 0.8071], ["Y", 0.1544, 0.5248, 0.7289], ["O", 0.3532, 0.7106, 0.742], ["O", 0.0102, 0.5428, 0.6998], ["O", 0.0115, 0.0027, 0.9583], ["Y", 0.1349, 0.6393, 0.9288], ["O", 0.469, 0.8264, 0.6932], ["Nb", 0.2805, 0.3312, 0.6746], ["O", 0.4072, 0.3686, 0.8881], ["Y", 0.6635, 0.1852, 0.7513], ["O", 0.6473, 0.1379, 0.7028], ["Y", 0.9785, 0.2933, 0.8081], ["O", 0.4648, 0.5104, 0.6523], ["Nb", 0.3079, 0.6588, 0.8331], ["O", 0.4952, 0.0014, 0.9614], ["O", 0.1967, 0.4934, 0.9069], ["O", 0.6738, 0.9765, 0.9022], ["Y", 0.2383, 0.8898, 0.8762], ["O", 0.3323, 0.6547, 0.9569], ["O", 0.3427, 0.2112, 0.6518], ["Nb", 0.6583, 0.0061, 0.6773], ["O", 0.1609, 0.3988, 0.7696], ["O", 0.1698, 0.7125, 0.8466], ["Y", 0.2275, 0.2004, 0.859], ["O", 0.8472, 0.8938, 0.8075], ["O", 0.6841, 0.4072, 0.8557], ["O", 0.6985, 0.9871, 0.8458], ["O", 0.184, 0.0275, 0.906], ["O", 0.6853, 0.8402, 0.9583], ["Nb", 0.9235, 0.5484, 0.7734], ["Nb", 0.7055, 0.1358, 0.8744], ["O", 0.1022, 0.6632, 0.759], ["O", 0.128, 0.4576, 0.8477], ["O", 0.6964, 0.4023, 0.7976], ["O", 0.9824, 0.4959, 0.9597], ["O", 0.7861, 0.1518, 0.7861], ["O", 0.3186, 0.6657, 0.6462], ["O", 0.8859, 0.6664, 0.6472], ["Nb", 0.263, 0.1377, 0.7264], ["O", 0.8477, 0.6979, 0.9602], ["Nb", 0.4452, 0.6675, 0.6717], ["O", 0.6865, 0.3721, 0.648], ["Nb", 0.0193, 0.8541, 0.6738], ["O", 0.4151, 0.2941, 0.7065], ["O", 0.4135, 0.2892, 0.8267], ["Nb", 0.552, 0.801, 0.7342], ["O", 0.1578, 0.3162, 0.6468], ["O", 0.6334, 0.6229, 0.8492], ["O", 0.1423, 0.8343, 0.9573], ["O", 0.5417, 0.545, 0.9608], ["Nb", 0.0061, 0.876, 0.8131], ["Nb", 0.0479, 0.3675, 0.8838], ["O", 0.9585, 0.4594, 0.6467], ["O", 0.8253, 0.1778, 0.9607], ["Y", 0.8751, 0.062, 0.9313], ["Y", 0.7899, 0.3381, 0.9342], ["O", 0.8518, 0.8505, 0.9125], ["O", 0.6227, 0.7559, 0.7686], ["O", 0.4923, 0.1238, 0.787], ["O", 0.8718, 0.2227, 0.9035], ["O", 0.3921, 0.8046, 0.8055], ["O", 0.5582, 0.6584, 0.7097], ["O", 0.1182, 0.9737, 0.8457], ["O", 0.7117, 0.4148, 0.7017], ["O", 0.6517, 0.3515, 0.9622], ["Y", 0.3486, 0.4669, 0.9314], ["Y", 0.6585, 0.6039, 0.7984], ["O", 0.9725, 0.9595, 0.6505], ["O", 0.4764, 0.4526, 0.773], ["O", 0.5215, 0.0338, 0.652], ["O", 0.6259, 0.2023, 0.8994], ["O", 0.6205, 0.8197, 0.6513], ["Nb", 0.5536, 0.2474, 0.8177], ["O", 0.5564, 0.957, 0.7567], ["O", 0.5533, 0.1228, 0.8462], ["O", 0.3719, 0.0552, 0.7339]]}, "structure_after_r2scan": {"lattice_angstrom": [[9.567, 5.524, 0.0], [-9.567, 5.524, 0.0], [0.0, 0.0, 46.029]], "sites_fractional": [["Ga", 0.9944, 0.4951, 0.6088], ["Ga", 0.1642, 0.8339, 0.6122], ["Ga", 0.9949, 0.9949, 0.6108], ["Ga", 0.1641, 0.3324, 0.6065], ["Ga", 0.3302, 0.6676, 0.6071], ["Ga", 0.3328, 0.171, 0.6116], ["Ga", 0.4984, 0.5014, 0.6111], ["Ga", 0.6646, 0.8327, 0.6103], ["Ga", 0.5033, 0.0041, 0.6118], ["Ga", 0.6703, 0.3392, 0.6103], ["Ga", 0.8385, 0.665, 0.6086], ["Ga", 0.833, 0.1652, 0.6105], ["N", 0.1615, 0.667, 0.5964], ["N", 0.3338, 0.0021, 0.5984], ["N", 0.1632, 0.1617, 0.5963], ["N", 0.3336, 0.5011, 0.5949], ["N", 0.5, 0.837, 0.5957], ["N", 0.4995, 0.3359, 0.5966], ["N", 0.6678, 0.6664, 0.5974], ["N", 0.8314, 0.9972, 0.5961], ["N", 0.6684, 0.1701, 0.5965], ["N", 0.8321, 0.4991, 0.5938], ["N", 0.0019, 0.835, 0.5954], ["N", 0.9968, 0.3297, 0.595], ["Ga", 0.1651, 0.6671, 0.5535], ["Ga", 0.3335, 0.0003, 0.5546], ["Ga", 0.1662, 0.1648, 0.5535], ["Ga", 0.3342, 0.5003, 0.5527], ["Ga", 0.5008, 0.835, 0.5534], ["Ga", 0.5001, 0.3338, 0.5539], ["Ga", 0.6668, 0.6665, 0.5539], ["Ga", 0.8334, 0.9997, 0.5536], ["Ga", 0.667, 0.1674, 0.5539], ["Ga", 0.8327, 0.4995, 0.5526], ["Ga", 0.0008, 0.8339, 0.5534], ["Ga", 0.9987, 0.3325, 0.5529], ["N", 0.0, 0.5, 0.5392], ["N", 0.1667, 0.8333, 0.5392], ["N", 0.0, 0.0, 0.5392], ["N", 0.1667, 0.3333, 0.5392], ["N", 0.3333, 0.6667, 0.5392], ["N", 0.3333, 0.1667, 0.5392], ["N", 0.5, 0.5, 0.5392], ["N", 0.6667, 0.8333, 0.5392], ["N", 0.5, 0.0, 0.5392], ["N", 0.6667, 0.3333, 0.5392], ["N", 0.8333, 0.6667, 0.5392], ["N", 0.8333, 0.1667, 0.5392], ["Ga", 0.0, 0.5, 0.4967], ["Ga", 0.1667, 0.8333, 0.4967], ["Ga", 0.0, 0.0, 0.4967], ["Ga", 0.1667, 0.3333, 0.4967], ["Ga", 0.3333, 0.6667, 0.4967], ["Ga", 0.3333, 0.1667, 0.4967], ["Ga", 0.5, 0.5, 0.4967], ["Ga", 0.6667, 0.8333, 0.4967], ["Ga", 0.5, 0.0, 0.4967], ["Ga", 0.6667, 0.3333, 0.4967], ["Ga", 0.8333, 0.6667, 0.4967], ["Ga", 0.8333, 0.1667, 0.4967], ["N", 0.1667, 0.6667, 0.4828], ["N", 0.3333, 1.0, 0.4828], ["N", 0.1667, 0.1667, 0.4828], ["N", 0.3333, 0.5, 0.4828], ["N", 0.5, 0.8333, 0.4828], ["N", 0.5, 0.3333, 0.4828], ["N", 0.6667, 0.6667, 0.4828], ["N", 0.8333, 1.0, 0.4828], ["N", 0.6667, 0.1667, 0.4828], ["N", 0.8333, 0.5, 0.4828], ["N", 0.0, 0.8333, 0.4828], ["N", 1.0, 0.3333, 0.4828], ["Ga", 0.1667, 0.6667, 0.4403], ["Ga", 0.3333, 1.0, 0.4403], ["Ga", 0.1667, 0.1667, 0.4403], ["Ga", 0.3333, 0.5, 0.4403], ["Ga", 0.5, 0.8333, 0.4403], ["Ga", 0.5, 0.3333, 0.4403], ["Ga", 0.6667, 0.6667, 0.4403], ["Ga", 0.8333, 1.0, 0.4403], ["Ga", 0.6667, 0.1667, 0.4403], ["Ga", 0.8333, 0.5, 0.4403], ["Ga", 0.0, 0.8333, 0.4403], ["Ga", 1.0, 0.3333, 0.4403], ["N", 0.0, 0.5, 0.4264], ["N", 0.1667, 0.8333, 0.4264], ["N", 0.0, 0.0, 0.4264], ["N", 0.1667, 0.3333, 0.4264], ["N", 0.3333, 0.6667, 0.4264], ["N", 0.3333, 0.1667, 0.4264], ["N", 0.5, 0.5, 0.4264], ["N", 0.6667, 0.8333, 0.4264], ["N", 0.5, 0.0, 0.4264], ["N", 0.6667, 0.3333, 0.4264], ["N", 0.8333, 0.6667, 0.4264], ["N", 0.8333, 0.1667, 0.4264], ["Ga", 0.0, 0.5, 0.3839], ["Ga", 0.1667, 0.8333, 0.3839], ["Ga", 0.0, 0.0, 0.3839], ["Ga", 0.1667, 0.3333, 0.3839], ["Ga", 0.3333, 0.6667, 0.3839], ["Ga", 0.3333, 0.1667, 0.3839], ["Ga", 0.5, 0.5, 0.3839], ["Ga", 0.6667, 0.8333, 0.3839], ["Ga", 0.5, 0.0, 0.3839], ["Ga", 0.6667, 0.3333, 0.3839], ["Ga", 0.8333, 0.6667, 0.3839], ["Ga", 0.8333, 0.1667, 0.3839], ["N", 0.1667, 0.6667, 0.37], ["N", 0.3333, 1.0, 0.37], ["N", 0.1667, 0.1667, 0.37], ["N", 0.3333, 0.5, 0.37], ["N", 0.5, 0.8333, 0.37], ["N", 0.5, 0.3333, 0.37], ["N", 0.6667, 0.6667, 0.37], ["N", 0.8333, 1.0, 0.37], ["N", 0.6667, 0.1667, 0.37], ["N", 0.8333, 0.5, 0.37], ["N", 0.0, 0.8333, 0.37], ["N", 1.0, 0.3333, 0.37], ["H", 0.3333, 1.0, 0.3478], ["H", 0.1667, 0.1667, 0.3478], ["H", 0.3333, 0.5, 0.3478], ["H", 0.5, 0.8333, 0.3478], ["H", 0.6667, 0.6667, 0.3478], ["H", 0.6667, 0.1667, 0.3478], ["H", 0.8333, 0.5, 0.3478], ["H", 0.0, 0.8333, 0.3478], ["H", 1.0, 0.3333, 0.3478], ["Ga", 0.9975, 0.4968, 0.999], ["Ga", 0.1637, 0.8306, 0.9996], ["Ga", 0.9992, 0.9982, 0.0002], ["Ga", 0.1726, 0.3331, 0.9973], ["Ga", 0.333, 0.6678, 0.9987], ["Ga", 0.3318, 0.167, 0.0058], ["Ga", 0.5007, 0.5017, 0.9995], ["Ga", 0.6672, 0.8334, 0.9996], ["Ga", 0.5053, 0.0042, 0.9981], ["Ga", 0.6662, 0.3341, 0.9982], ["Ga", 0.8357, 0.6658, 0.0001], ["Ga", 0.833, 0.1706, 0.9998], ["N", 0.1652, 0.6661, 0.0133], ["N", 0.3326, 0.9987, 0.0128], ["N", 0.1639, 0.1639, 0.0144], ["N", 0.3355, 0.5019, 0.0132], ["N", 0.5015, 0.8339, 0.0133], ["N", 0.4988, 0.3348, 0.0135], ["N", 0.6685, 0.6672, 0.0135], ["N", 0.8333, 0.0009, 0.0131], ["N", 0.6675, 0.17, 0.0142], ["N", 0.833, 0.5002, 0.0139], ["N", 0.9999, 0.8332, 0.0141], ["N", 0.0058, 0.3336, 0.0129], ["Ga", 0.1663, 0.6659, 0.0558], ["Ga", 0.3335, 0.9982, 0.0564], ["Ga", 0.1649, 0.1668, 0.0569], ["Ga", 0.3333, 0.5004, 0.0556], ["Ga", 0.5001, 0.8332, 0.0557], ["Ga", 0.5018, 0.3352, 0.0567], ["Ga", 0.6671, 0.6671, 0.0561], ["Ga", 0.8328, 0.0003, 0.0559], ["Ga", 0.6668, 0.1672, 0.056], ["Ga", 0.8336, 0.5, 0.056], ["Ga", 0.9999, 0.8331, 0.0564], ["Ga", 0.0012, 0.3336, 0.0555], ["N", 0.0, 0.5, 0.0703], ["N", 0.1667, 0.8333, 0.0703], ["N", 0.0, 0.0, 0.0703], ["N", 0.1667, 0.3333, 0.0703], ["N", 0.3333, 0.6667, 0.0703], ["N", 0.3333, 0.1667, 0.0703], ["N", 0.5, 0.5, 0.0703], ["N", 0.6667, 0.8333, 0.0703], ["N", 0.5, 0.0, 0.0703], ["N", 0.6667, 0.3333, 0.0703], ["N", 0.8333, 0.6667, 0.0703], ["N", 0.8333, 0.1667, 0.0703], ["Ga", 0.0, 0.5, 0.1128], ["Ga", 0.1667, 0.8333, 0.1128], ["Ga", 0.0, 0.0, 0.1128], ["Ga", 0.1667, 0.3333, 0.1128], ["Ga", 0.3333, 0.6667, 0.1128], ["Ga", 0.3333, 0.1667, 0.1128], ["Ga", 0.5, 0.5, 0.1128], ["Ga", 0.6667, 0.8333, 0.1128], ["Ga", 0.5, 0.0, 0.1128], ["Ga", 0.6667, 0.3333, 0.1128], ["Ga", 0.8333, 0.6667, 0.1128], ["Ga", 0.8333, 0.1667, 0.1128], ["N", 0.1667, 0.6667, 0.1268], ["N", 0.3333, 1.0, 0.1268], ["N", 0.1667, 0.1667, 0.1268], ["N", 0.3333, 0.5, 0.1268], ["N", 0.5, 0.8333, 0.1268], ["N", 0.5, 0.3333, 0.1268], ["N", 0.6667, 0.6667, 0.1268], ["N", 0.8333, 1.0, 0.1268], ["N", 0.6667, 0.1667, 0.1268], ["N", 0.8333, 0.5, 0.1268], ["N", 0.0, 0.8333, 0.1268], ["N", 1.0, 0.3333, 0.1268], ["Ga", 0.1667, 0.6667, 0.1693], ["Ga", 0.3333, 1.0, 0.1693], ["Ga", 0.1667, 0.1667, 0.1693], ["Ga", 0.3333, 0.5, 0.1693], ["Ga", 0.5, 0.8333, 0.1693], ["Ga", 0.5, 0.3333, 0.1693], ["Ga", 0.6667, 0.6667, 0.1693], ["Ga", 0.8333, 1.0, 0.1693], ["Ga", 0.6667, 0.1667, 0.1693], ["Ga", 0.8333, 0.5, 0.1693], ["Ga", 0.0, 0.8333, 0.1693], ["Ga", 1.0, 0.3333, 0.1693], ["N", 0.0, 0.5, 0.1832], ["N", 0.1667, 0.8333, 0.1832], ["N", 0.0, 0.0, 0.1832], ["N", 0.1667, 0.3333, 0.1832], ["N", 0.3333, 0.6667, 0.1832], ["N", 0.3333, 0.1667, 0.1832], ["N", 0.5, 0.5, 0.1832], ["N", 0.6667, 0.8333, 0.1832], ["N", 0.5, 0.0, 0.1832], ["N", 0.6667, 0.3333, 0.1832], ["N", 0.8333, 0.6667, 0.1832], ["N", 0.8333, 0.1667, 0.1832], ["Ga", 0.0, 0.5, 0.2257], ["Ga", 0.1667, 0.8333, 0.2257], ["Ga", 0.0, 0.0, 0.2257], ["Ga", 0.1667, 0.3333, 0.2257], ["Ga", 0.3333, 0.6667, 0.2257], ["Ga", 0.3333, 0.1667, 0.2257], ["Ga", 0.5, 0.5, 0.2257], ["Ga", 0.6667, 0.8333, 0.2257], ["Ga", 0.5, 0.0, 0.2257], ["Ga", 0.6667, 0.3333, 0.2257], ["Ga", 0.8333, 0.6667, 0.2257], ["Ga", 0.8333, 0.1667, 0.2257], ["N", 0.1667, 0.6667, 0.2396], ["N", 0.3333, 1.0, 0.2396], ["N", 0.1667, 0.1667, 0.2396], ["N", 0.3333, 0.5, 0.2396], ["N", 0.5, 0.8333, 0.2396], ["N", 0.5, 0.3333, 0.2396], ["N", 0.6667, 0.6667, 0.2396], ["N", 0.8333, 1.0, 0.2396], ["N", 0.6667, 0.1667, 0.2396], ["N", 0.8333, 0.5, 0.2396], ["N", 0.0, 0.8333, 0.2396], ["N", 1.0, 0.3333, 0.2396], ["H", 0.3333, 1.0, 0.2618], ["H", 0.1667, 0.1667, 0.2618], ["H", 0.3333, 0.5, 0.2618], ["H", 0.5, 0.8333, 0.2618], ["H", 0.6667, 0.6667, 0.2618], ["H", 0.6667, 0.1667, 0.2618], ["H", 0.8333, 0.5, 0.2618], ["H", 0.0, 0.8333, 0.2618], ["H", 1.0, 0.3333, 0.2618], ["O", 0.9239, 0.2907, 0.8478], ["Y", 0.4904, 0.8446, 0.9327], ["O", 0.9755, 0.4711, 0.8956], ["O", 0.1817, 0.9324, 0.7822], ["Y", 0.9721, 0.5411, 0.848], ["Y", 0.6629, 0.5425, 0.7243], ["O", 0.1171, 0.9668, 0.7075], ["O", 0.7098, 0.5492, 0.9032], ["Y", 0.5325, 0.2097, 0.6796], ["O", 0.8229, 0.6221, 0.7593], ["O", 0.1991, 0.2851, 0.8122], ["O", 0.9309, 0.6662, 0.8117], ["Y", 0.6343, 0.9725, 0.801], ["O", 0.8614, 0.6854, 0.6973], ["Nb", 0.3317, 0.4048, 0.7822], ["O", 0.4606, 0.7615, 0.8518], ["O", 0.2823, 0.2231, 0.7605], ["Nb", 0.6228, 0.469, 0.8684], ["Nb", 0.6833, 0.667, 0.9361], ["O", 0.9408, 0.4084, 0.7507], ["O", 0.1514, 0.847, 0.6529], ["O", 0.8162, 0.1186, 0.6497], ["O", 0.1755, 0.2749, 0.885], ["Nb", 0.8652, 0.51, 0.6743], ["O", 0.7353, 0.9461, 0.7098], ["O", 0.1699, 0.2257, 0.7015], ["Y", 0.6639, 0.8029, 0.872], ["O", 0.3203, 0.8077, 0.9053], ["O", 0.3083, 0.5108, 0.6933], ["O", 0.037, 0.7407, 0.9031], ["O", 0.3577, 0.5631, 0.8066], ["Y", 0.3413, 0.8997, 0.7574], ["O", 0.5421, 0.664, 0.9096], ["Nb", 0.0295, 0.8644, 0.9321], ["O", 0.2219, 0.3163, 0.9605], ["O", 0.0358, 0.5097, 0.8042], ["Y", 0.1692, 0.5422, 0.7257], ["O", 0.3762, 0.723, 0.7411], ["O", 0.0185, 0.5574, 0.6977], ["O", 0.9972, 0.9875, 0.9597], ["Y", 0.1417, 0.6344, 0.9307], ["O", 0.4873, 0.8367, 0.6934], ["Nb", 0.2967, 0.3418, 0.6728], ["O", 0.4437, 0.3529, 0.8835], ["Y", 0.7118, 0.2162, 0.7467], ["O", 0.6752, 0.1449, 0.7004], ["Y", 0.0071, 0.3037, 0.7981], ["O", 0.4739, 0.514, 0.6519], ["Nb", 0.3136, 0.6861, 0.8278], ["O", 0.5116, 0.0024, 0.9596], ["O", 0.2117, 0.4944, 0.9115], ["O", 0.6808, 0.9744, 0.8997], ["Y", 0.2271, 0.8931, 0.8807], ["O", 0.327, 0.6731, 0.9592], ["O", 0.3482, 0.2125, 0.6518], ["Nb", 0.6764, 0.0091, 0.6757], ["O", 0.1934, 0.4125, 0.7613], ["O", 0.1722, 0.7553, 0.8405], ["Y", 0.2722, 0.2263, 0.8504], ["O", 0.9196, 0.892, 0.8064], ["O", 0.7351, 0.4181, 0.8475], ["O", 0.7436, 0.9838, 0.8438], ["O", 0.1666, 0.0101, 0.9118], ["O", 0.6776, 0.827, 0.9577], ["Nb", 0.9523, 0.5603, 0.7719], ["Nb", 0.7571, 0.1385, 0.87], ["O", 0.121, 0.686, 0.7553], ["O", 0.1712, 0.5153, 0.852], ["O", 0.7456, 0.3861, 0.7874], ["O", 0.9811, 0.4861, 0.9595], ["O", 0.8078, 0.1556, 0.7821], ["O", 0.3346, 0.6742, 0.6469], ["O", 0.8851, 0.6593, 0.6469], ["Nb", 0.2681, 0.1491, 0.7239], ["O", 0.8383, 0.6882, 0.9591], ["Nb", 0.4612, 0.6766, 0.6725], ["O", 0.678, 0.3667, 0.65], ["Nb", 0.0109, 0.8458, 0.6756], ["O", 0.4295, 0.3174, 0.7051], ["O", 0.4786, 0.3185, 0.8267], ["Nb", 0.578, 0.8181, 0.7348], ["O", 0.1698, 0.3264, 0.6462], ["O", 0.6518, 0.6239, 0.8453], ["O", 0.1327, 0.8174, 0.9591], ["O", 0.5327, 0.5267, 0.9586], ["Nb", 0.0705, 0.8703, 0.8134], ["Nb", 0.0827, 0.3804, 0.883], ["O", 0.9481, 0.4493, 0.6467], ["O", 0.8313, 0.1746, 0.96], ["Y", 0.86, 0.0378, 0.9328], ["Y", 0.801, 0.3272, 0.9329], ["O", 0.8407, 0.8351, 0.9122], ["O", 0.6513, 0.8009, 0.7724], ["O", 0.5171, 0.1344, 0.7826], ["O", 0.9148, 0.2059, 0.8996], ["O", 0.3905, 0.8344, 0.8005], ["O", 0.5714, 0.6661, 0.7112], ["O", 0.1698, 0.001, 0.8447], ["O", 0.7192, 0.3973, 0.7061], ["O", 0.6616, 0.3448, 0.9596], ["Y", 0.3444, 0.4153, 0.9246], ["Y", 0.7283, 0.675, 0.7956], ["O", 0.9684, 0.951, 0.6511], ["O", 0.524, 0.4951, 0.771], ["O", 0.5318, 0.0321, 0.6519], ["O", 0.6738, 0.2168, 0.8907], ["O", 0.6328, 0.8207, 0.6507], ["Nb", 0.6033, 0.262, 0.8118], ["O", 0.5743, 0.98, 0.7516], ["O", 0.6302, 0.1349, 0.835], ["O", 0.39, 0.0751, 0.7233]]}, "definitions": "The barrier for holes is the channel's valence edge less the insulator's, and that for electrons is the insulator's conduction edge less the channel's. By our own rule, the glass's valence edge passes over one filled level for every 20 anions, which in oxides usually puts it 0.2 to 0.7 eV under the highest, and with nitrogen can put it further. Its conduction edge passes over up to as many empty levels that are spread over fewer than ten atoms.", "run_times": ["r²SCAN and HSE06 on the channel's crystal (4 atoms): 11 s on 16 vCPUs (Intel Xeon).", "melt, quench and vibrations of the glass with PET-MAD, 6 runs (96 atoms): 883 to 2,058 s each on 4 vCPUs (AMD EPYC, Intel Xeon).", "r²SCAN relaxation of the glass in the DFT code, 6 runs (96 atoms): 120 to 1,867 s each on 16 vCPUs (AMD EPYC, Intel Xeon).", "levels of the glass in the DFT code, once with HSE06 and twice with dielectric-dependent PBE0, 6 runs (96 atoms): 196 to 707 s each on 16 vCPUs (AMD EPYC, Intel Xeon).", "melt and quench of the insulator on the channel with PET-MAD, 10 runs (279 atoms): 805 to 2,415 s each on 16 vCPUs (AMD EPYC, Intel Xeon).", "r²SCAN relaxation of the stack in the DFT code, 10 runs (369 atoms): 397 to 847 s each on 16 vCPUs (AMD EPYC, Intel Xeon)."]}